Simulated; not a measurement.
{"formula": "GeSi", "crystal": "ordered SiGe", "space_group": "F-43m", "property": "how much a point defect lowers the lattice thermal conductivity", "of": {"defect": "Pd on Si's site", "site": "4c (0.25, 0.25, 0.25)", "charge": 0, "unpaired_electrons": 0, "guest's_distance_from_that_site_in_r²SCAN_Å": 0.14, "masses_amu": {"Pd": 106.4, "Si": 28.1}, "1e20_per_cm3_as_percent_of_the_atoms": 0.21}, "series": ["Defects on Si's site in ordered SiGe, at a charge of 0, as scatterers of heat", "Pd on Si's site in ordered SiGe, at each charge, as a scatterer of heat", "Pd on Si's site in different crystals, at a charge of 0, as a scatterer of heat"], "method": {"programs": "VASP 6.6.1 for the forces, phono3py 4.13 for three-phonon scattering and the Boltzmann equation, FourPhonon 1.3 for four-phonon scattering, and our own scripts for the sum over the three lowest branches, isotope scattering (by Tamura's formula), relaxations, force constants and T-matrix", "steps": ["The defect's spin and starting structure were taken from a separate search of ours in VASP, among several structures. By that search's energies in r²SCAN, set against HSE06's band edges, this is its stable charge for Fermi levels from 0.27 to 0.79 eV above the valence-band top, in a gap of 1.09 eV.", "It was relaxed in r²SCAN in supercells of 64 and 216 sites, and from r²SCAN's structure in HSE06 and in PBEsol in 64, each at that method's own lattice constants. Since one k-point can distort a defect in the small supercell, r²SCAN relaxed it there with 4 symmetric ones, and the force that one alone then leaves was taken out of the other two methods' relaxations. Its distances and stretching constants are given for the large supercell in r²SCAN, and for the small one in the other two.", "In each of those, force constants were calculated for the guest and its first neighbours, and for any far-moved or spin-bearing atoms and their neighbours, by moves of ±0.02 Å, with symmetry used for equivalent atoms. In r²SCAN's small supercell that was done for the nearest 17 atoms, out to about the second neighbours, and every method takes the outer ones' part from there. HSE06 and PBEsol take the change from the small supercell to the large one from r²SCAN. Further out, to about 11 Å, the change in the force constants comes from the defect's strain and the pure crystal's third-order constants.", "Each phonon's rate of scattering is the T-matrix's, which holds to all orders for one defect in an endless crystal (after Mingo and others, 2010). It's averaged over the defect's orientations, multiplied by the concentration, and added to the phonon's other rates. A rate that is given for a frequency is a weighted mean over the phonons within about 12% of it, each scaled to it as the fourth power (or within about 20% and as the square, for the pure crystal's). So near a sharp resonance it can be far from the rate at that very frequency. Mass and bonds interfere, so their separate parts don't add up to the whole. A resonance here is a frequency at which one scattering channel's phase shift rises through an odd multiple of π/2, where that channel scatters as strongly as it can. It may be sharp or very broad, and is counted only if the shift goes on by at least 0.1π before it falls back. The shifts are found with the crystal's spectrum smoothed over about 0.2% of its highest frequency, so a resonance that needs a sharper feature of that spectrum, such as a flat band's edge, isn't counted. In 200 tests on coarser grids of frequencies and wavevectors, 96% gave the same result within 3%. In the others the lowest resonance moved by up to 60%, or was found on only one grid.", "The pure crystal was relaxed in each method, at 0 K and with no thermal expansion. HSE06's was relaxed in r²SCAN with the hybrid's change in the forces and stress added, as found in a supercell of 64 atoms.", "Its harmonic force constants come from moving each atom by ±0.02 Å, in r²SCAN in a supercell of 216 atoms. HSE06's and PBEsol's are those, plus the method's own difference from r²SCAN in 64 atoms. Each supercell has one k-point, away from Γ, and a cutoff of 420 eV. The host's Ge has its d shell in the PAW core. The dipoles' long-range part has VASP's Born charges in PBEsol, and the electronic permittivity in r²SCAN from our DFT code.", "Its third- and fourth-order constants were fitted to the forces in small, randomly shaken supercells, in r²SCAN and in PBEsol. HSE06 has no fit of its own. It takes r²SCAN's, with the third order multiplied by 1.01, the ratio of the two methods' cubic forces in one shaken supercell.", "The conductivity is the lattice's alone, with three-phonon, four-phonon and natural isotope scattering, and is a mean over directions unless one is named. Relaxation times were summed over a mesh of 29,791 wavevectors, except in the three lowest branches, which our own script summed over 6,000 distinct ones that crowd towards Γ. There the three- and four-phonon rates are interpolated, with the three-phonon ones near Γ calculated on meshes two and four times as fine. For longer waves than were calculated, both are taken to fall as the square of the frequency. What the full solution of the Boltzmann equation adds to the relaxation times' result was taken from a mesh of 9,261 wavevectors, and the tunnelling between branches was added."], "known_error": "This method missed our pass mark against measurements at 300 K. For 11 impurities that give few free carriers, r²SCAN's added thermal resistivity is typically off by a factor of 1.6, either way, where the mark was 1.5. The worst three are off by 2.5 to 3, and the conductivity itself typically by 22%. Of 21 pairs of their samples that differ clearly, 15 are in the right order. A twelfth impurity gave no result. The change in the force constants is cut off beyond the nearest atoms, in every method alike. Against r²SCAN's own forces for a frozen sound wave, on ten dopants, that put the bonds' part of the scattering off by about 10% in the middle of the acoustic band, and by a typical factor of 1.5 (2.7 at worst) at the lowest frequencies tested, either way. Against published calculations of 12 defects, r²SCAN's added resistivity is within 40% for nine. For three shallow dopants it's about two to four times smaller than theirs, which we haven't explained."}, "results": {"r²SCAN": {"mean_conductivity_at_300_K_W_per_m_K": {"pure": 128, "1e17 per cm³": 124, "1e18 per cm³": 107, "1e19 per cm³": 62.0, "1e20 per cm³": 18.4, "1e21 per cm³": 3.21}, "defects_per_cm3_that_lower_it_by": {"a tenth": 4.9e+17, "half": 9.2e+18}, "with_1e20_defects_per_cm3": {"fall_at_300_K_percent": 86, "added_thermal_resistivity_at_300_K_m_K_per_kW": 47, "conductivity_at_300_K_with_part_of_the_scattering_W_per_m_K": {"the change of mass alone": 65.6, "the change of the bonds alone": 20.4}, "other_conductivities_W_per_m_K": {"at 200 K": {"pure": 194, "with_defects": 20.0}, "at 400 K": {"pure": 95.0, "with_defects": 17.0}, "at 600 K": {"pure": 61.1, "with_defects": 14.6}, "with boundaries that limit free paths to 20 nm, at 300 K": {"pure": 10.5, "with_defects": 6.74}, "with boundaries that limit free paths to 100 nm, at 300 K": {"pure": 29.5, "with_defects": 11.9}, "with boundaries that limit free paths to 1000 nm, at 300 K": {"pure": 73.1, "with_defects": 15.8}}, "below_which_half_of_the_heat_is_carried_by_relaxation_times_at_300_K": {"frequency_THz": {"pure": 2.1}, "free_path_nm": {"pure": 780}}, "mean_scattering_rates_of_phonons_at_300_K_per_ns": {"0.5 THz": {"by_the_defects": 48, "by_their_mass_alone": 0.012, "by_their_bonds_alone": 210, "in_the_pure_crystal": 0.74}, "1 THz": {"by_the_defects": 14, "by_their_mass_alone": 0.22, "by_their_bonds_alone": 23, "in_the_pure_crystal": 1.9}, "1.5 THz": {"by_the_defects": 55, "by_their_mass_alone": 1.6, "by_their_bonds_alone": 55, "in_the_pure_crystal": 2.6}, "2 THz": {"by_the_defects": 190, "by_their_mass_alone": 11, "by_their_bonds_alone": 120, "in_the_pure_crystal": 4.0}, "3 THz": {"by_the_defects": 110, "by_their_mass_alone": 47, "by_their_bonds_alone": 97, "in_the_pure_crystal": 22}, "4 THz": {"by_the_defects": 96, "by_their_mass_alone": 22, "by_their_bonds_alone": 89, "in_the_pure_crystal": 33}}}, "lowest_resonance": {"frequency_THz": 0.37}, "the_guest's_neighbours": [{"to": "1 Ge", "distance_Å": 2.4, "stretching_constant_eV_per_Å2": 7.7}, {"to": "1 Ge", "distance_Å": 2.4, "stretching_constant_eV_per_Å2": 7.0}, {"to": "1 Ge", "distance_Å": 2.41, "stretching_constant_eV_per_Å2": 6.5}, {"to": "1 Ge", "distance_Å": 2.43, "stretching_constant_eV_per_Å2": 5.8}], "Si's_neighbours_in_the_pure_crystal": [{"to": "4 Ge", "distance_Å": 2.4, "stretching_constant_eV_per_Å2": 7.3}], "principal_stiffnesses_against_moving_that_atom_alone_eV_per_Å2": {"Pd": [8.5, 9.2, 14.4], "Si in the pure crystal": [13.1, 13.1, 13.1]}}, "HSE06": {"no_result": "Set in the endless crystal, the defect's force constants in HSE06 leave one distortion unstable, though the supercell showed no clear instability. So it lies too near an instability for harmonic scattering rates."}, "PBEsol": {"no_result": "Set in the endless crystal, the defect's force constants in PBEsol leave one distortion unstable, though the supercell showed no clear instability. So it lies too near an instability for harmonic scattering rates."}}, "agreement": "Fewer than two methods gave a result, so there's nothing to compare.", "structure": {"host": {"cell_in_Å": {"r²SCAN": {"a": 5.553}, "HSE06": {"a": 5.546}, "PBEsol": {"a": 5.56}}, "sites_in_r²SCAN": [["Ge", "4a", 0.0, 0.0, 0.0], ["Si", "4c", 0.25, 0.25, 0.25]], "starting_structure": "a calculated one from the Materials Project"}, "the_guest's_place_in_r²SCAN_as_fractions_of_the_cell": [0.272, 0.263, 0.251], "nearby_atoms_in_r²SCAN_in_Å_from_the_guest_with_x_along_a_and_y_in_the_plane_of_a_and_b": [["Pd", 0.0, 0.0, 0.0], ["Ge", 1.24, 1.32, -1.57], ["Ge", 1.13, -1.49, 1.51], ["Ge", -1.51, 1.19, 1.46], ["Ge", -1.44, -1.39, -1.38], ["Si", 2.6, 2.66, -0.06], ["Si", 2.58, -2.79, 0.01], ["Si", 2.62, -0.08, 2.78], ["Si", -0.12, 2.67, 2.77], ["Si", -2.83, 2.63, 0.0], ["Si", 2.69, -0.04, -2.85], ["Si", -0.09, -2.82, -2.78], ["Si", -0.1, 2.76, -2.87], ["Si", -2.85, -2.8, 0.01], ["Si", -2.87, -0.05, -2.78], ["Si", -0.15, -2.92, 2.87], ["Si", -2.94, -0.1, 2.84]]}, "notes": {"on all the methods": ["These values are for this defect alone, spread at random, with no clusters or precipitates. The higher concentrations may be far more than the crystal can dissolve.", "Spin–orbit coupling is left out.", "In r²SCAN, the added resistivity at 1e20 per cm³ changes by 0.35% without the finest mesh of wavevectors, by relaxation times, and by 2.7% if the second neighbours' own force constants come from the strain alone.", "The real material's atoms are disordered, which scatters phonons strongly. This ordered model conducts much better, so a defect lowers its conductivity by a larger share.", "The pure crystal's own force constants and scattering rates were calculated once beforehand, in 105 core-hours, which the runs below leave out."], "on r²SCAN": ["The guest is held so loosely that it would move by 0.36 Å (root mean square) along its softest direction at 300 K, against 0.08 Å in the pure crystal. Harmonic force constants describe that poorly, so these values are rough."]}, "run_times": ["r²SCAN relaxation in VASP, 5 runs (64 to 216 atoms): 340 to 1,589 s each on 32 vCPUs (AMD EPYC, Intel Xeon).", "r²SCAN relaxation in VASP (64 atoms): 47 s on 16 vCPUs (AMD EPYC).", "r²SCAN force constants in VASP, 3 runs (64 atoms): 284 to 2,585 s each on 16 vCPUs (AMD EPYC).", "the change in the force constants, and the supercell's stability, 7 runs: 1 to 3 s each on 4 vCPUs (AMD EPYC, Intel Xeon).", "r²SCAN force constants in VASP, 5 runs (216 atoms): 1,128 to 2,014 s each on 32 vCPUs (AMD EPYC, Intel Xeon).", "the T-matrix, and the Boltzmann equation in phono3py: 427 s on 16 vCPUs (AMD EPYC).", "the scattering's phase shifts, for any resonances: 102 s on 16 vCPUs (AMD EPYC).", "HSE06 relaxation in VASP, 2 runs (64 atoms): 311 to 754 s each on 16 vCPUs (AMD EPYC, Intel Xeon).", "HSE06 force constants in VASP, 2 runs (64 atoms): 1,405 to 1,844 s each on 16 vCPUs (AMD EPYC, Intel Xeon).", "the T-matrix, and the Boltzmann equation in phono3py, with no result, 2 runs: 29 to 30 s each on 16 vCPUs (Intel Xeon).", "PBEsol relaxation in VASP, 2 runs (64 atoms): 62 to 101 s each on 16 vCPUs (AMD EPYC).", "PBEsol force constants in VASP, 2 runs (64 atoms): 190 to 325 s each on 16 vCPUs (Intel Xeon)."]}